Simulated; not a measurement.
{"formula": "PrRh3C", "space_group": "Pm-3m", "property": "surface energy and work function", "of": {"face": "(1 1 1)", "termination": "half a plane of C, with PrRh3 at 1.22 Å beneath it as cut"}, "method": {"name": "r²SCAN on a slab", "program": "our DFT code", "known_error": "In our r²SCAN tests, work functions were 0.2 eV too low on average and up to 0.7 (37 faces of 16 crystals), and five elements' mean surface energies within 21% of measurement; compounds' are untested."}, "notes": ["The surface stress is rough: in our test on one face of a metal, it went from 0.8 to 1.9 N/m with the mesh and the thickness.", "The cut leaves half of one plane on each side, and a face that ends in a whole plane can have very different values.", "The cut breaks 19.5 Pr–Rh (2.98 Å), 19.5 Rh–Rh (2.98 Å) and 9.7 Rh–C (2.11 Å) bonds per nm², for the two new faces together.", "The slab is bare and stoichiometric. A learned potential (PET-OMat) chose its cut and starting positions, from which r²SCAN relaxed it. A reconstruction may have been missed, and no other thickness was tried.", "The remaining notes are on the crystal's structure and ground state.", "Pr is calculated as trivalent, with its 4f electrons held in the core, so their moment and levels are left out. Its PAW file is pslibrary's, regenerated with an added f projector that was set by agreement with VASP."], "structure": {"cell": {"a": 4.219}, "sites": [["Pr", "1a", 0, 0, 0], ["Rh", "3c", 0, 0.5, 0.5], ["C", "1b", 0.5, 0.5, 0.5]], "relaxed_in": "r²SCAN", "starting_structure": "a calculated one from the Materials Project", "slab": {"atoms": 60, "thickness_A": 14.6, "surface_cell": {"a": 5.97, "b": 10.34, "gamma": 90.0}}}, "values": {"surface_energy_J_per_m2": 1.5, "work_function_eV": 4.12, "tensile_surface_stress_averaged_over_directions_N_per_m": 2.3, "outer_atoms_move_out_from_slab_middle_A": {"C": -0.75}}, "ground_state": {"method": "r²SCAN", "program": "our DFT code", "energy_above_hull_meV_per_atom": 12, "magnetic_order_without_4f_moments": "none"}, "notes_on_the_results": {"notes": ["Another cut of this face gives 1.61 J/m², as the mean of its two sides."]}, "run_times": {"this_property": ["The learned potential PET-OMat, first guess at the structure, which DFT may not use (5 atoms): 9 s on 4 vCPUs (AMD EPYC).", "The learned potential PET-OMat, screening and relaxations of candidate slabs, 3 runs (at most 112 atoms): from 44 s (1 face) to 2.5 min (7 faces) on 16 vCPUs (AMD EPYC), summing to 4.0 min.", "Our DFT code, r²SCAN relaxation in a fixed cell, 4 runs (cell with vacuum): from 18 s (20 atoms, 81 k-points, 5 steps) to 3.7 min (60 atoms, 28 k-points, 15 steps) on 16 vCPUs, summing to 5.2 min.", "Our DFT code, r²SCAN single point, 6 runs: from 18 s (20 atoms, 169 k-points, cell with vacuum) to 2.0 min (50 atoms, 70 k-points, cell with vacuum) on 16 vCPUs, summing to 5.3 min.", "Our DFT code, r²SCAN single point, 2 runs (5 atoms): 8 s (2,704 k-points) and 18 s (2,700 k-points) on 4 vCPUs (AMD EPYC).", "Together these used 3.9 vCPU-hours.", "These runs were for 4 cuts of its faces together."]}}